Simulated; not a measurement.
{"material": "amorphous Hf₀.₉Al₀.₁O₁.₁₉N₀.₅₁ on 4H-SiC", "family": "amorphous insulators on GaN and silicon carbide", "design": {"channel": "4H-SiC", "host": "Hf", "guest": "Al", "share": 0.1, "nitrogen": 0.3}, "what": "one periodic stack of amorphous Hf₀.₉Al₀.₁O₁.₁₉N₀.₅₁ and 4H-SiC(0001), with two interfaces", "formula": "Al4Hf33C120H24N22O51Si120", "method": "Quenched from the melt with the learned potential PET-MAD, and partly relaxed in r²SCAN with the channel's inner planes held. The barriers use this stack's line-up, HSE06 edges for the channel, and dielectric-dependent PBE0 edges for the vibrating glass. The channel is two mirrored halves, whose backs are capped with hydrogen and face each other across a gap.", "check_against_measurements": {"summary": "Barriers for holes were compared with 18 photoemission values from three groups, mostly of simple oxides on GaN. A change of insulator within one group's values was 0.63 eV off, against 1.03 eV for predicting no change, but among the metal oxides alone it was hardly better than predicting no change. Barriers for electrons failed the same check (1.6 eV off, no better than no change), and oxynitrides, the interface's own dipole and the other properties are unchecked.", "properties": {"barrier for holes": {"bar": "missed, with an error in a change of 0.63 eV, where 0.5 was allowed and predicting no change gives 1.03", "least_change_taken_as_resolved": "0.65 eV"}}, "failed": {"barrier for electrons": "an error in a change of 1.63 eV, against a bar of 0.50 and 1.60 for predicting no change"}}, "known_limit": "Against 12 measured cases on GaN and SiC, ten of this method's conduction edges were within about 0.8 eV, as often high as low. MgO's was about 3 eV too low, and that of an oxide of Al and Ti 1.5 eV too high. So a change in the barrier for electrons between insulators was no better than predicting none.", "caveats": ["By our own rule, a cell is partly crystallised if its cations' strongest Bragg peak is over half a perfect crystal's. Glassy ones have 0.15 to 0.4 of it, and some lie between.", "The hybrid's gaps of these glasses can miss those of real films by about 2 eV either way. Silica's is 9.9 eV against a measured 8.9 (Afanas'ev and Stesmans, 2000), and MgO's barriers on GaN are 2.3 eV for holes and 0.1 for electrons, against a measured 1.2 and 2.8 (Supardan and colleagues, 2019)."], "against_photoemission": "This very pair wasn't compared. In the check's HfO₂ on 4H-SiC, the insulator's conduction edge over the channel's valence edge is 0.23 eV above one group's measured value, and the barrier for holes is 0.57 eV above one group's measured value. Nitrogen moves the valence edge, and this design may miss by another amount.", "quench_ps": 13.8, "partly_crystallised": false, "strongest_bragg_peak_of_the_cations": 0.373, "barriers_ev": {"electrons": 0.167, "holes": 1.076}, "r2scan_gap_at_one_k_point_ev": 1.924, "largest_force_left_ev_angstrom": 0.087, "structure_from_learned_potential": {"lattice_angstrom": [[9.228, 5.328, 0.0], [-9.228, 5.328, 0.0], [0.0, 0.0, 43.663]], "sites_fractional": [["Si", 0.0038, 0.5019, 0.6196], ["Si", 0.1686, 0.8344, 0.6283], ["Si", 0.0066, 0.0058, 0.6276], ["Si", 0.1738, 0.3357, 0.6277], ["Si", 0.3395, 0.666, 0.6282], ["Si", 0.3432, 0.1707, 0.6289], ["Si", 0.5064, 0.5017, 0.6296], ["Si", 0.6706, 0.8365, 0.6296], ["Si", 0.5009, 0.9977, 0.6286], ["Si", 0.6708, 0.3355, 0.6268], ["Si", 0.8391, 0.6765, 0.6286], ["Si", 0.8354, 0.1655, 0.6282], ["C", 0.1722, 0.6684, 0.6135], ["C", 0.3364, 0.0001, 0.614], ["C", 0.1737, 0.1694, 0.6136], ["C", 0.339, 0.5016, 0.6135], ["C", 0.5028, 0.8338, 0.6138], ["C", 0.5055, 0.3365, 0.6129], ["C", 0.6705, 0.6698, 0.6139], ["C", 0.8376, 0.0021, 0.6136], ["C", 0.6689, 0.1657, 0.6142], ["C", 0.8381, 0.506, 0.6138], ["C", 0.0049, 0.8379, 0.6133], ["C", 0.0019, 0.3328, 0.6136], ["Si", 0.1683, 0.6676, 0.5693], ["Si", 0.3339, 0.0004, 0.5705], ["Si", 0.1685, 0.1671, 0.5703], ["Si", 0.3353, 0.5005, 0.5703], ["Si", 0.5007, 0.8332, 0.5704], ["Si", 0.5002, 0.3338, 0.5701], ["Si", 0.6669, 0.6674, 0.5707], ["Si", 0.8336, 0.9998, 0.5703], ["Si", 0.6661, 0.1654, 0.5703], ["Si", 0.8333, 0.5014, 0.5693], ["Si", 0.0006, 0.8347, 0.5701], ["Si", 0.0, 0.3324, 0.5693], ["C", 0.1667, 0.5, 0.5557], ["C", 0.3333, 0.8333, 0.5557], ["C", 0.1667, 1.0, 0.5557], ["C", 0.3333, 0.3333, 0.5557], ["C", 0.5, 0.6667, 0.5557], ["C", 0.5, 0.1667, 0.5557], ["C", 0.6667, 0.5, 0.5557], ["C", 0.8333, 0.8333, 0.5557], ["C", 0.6667, 1.0, 0.5557], ["C", 0.8333, 0.3333, 0.5557], ["C", 0.0, 0.6667, 0.5557], ["C", 0.0, 0.1667, 0.5557], ["Si", 0.1667, 0.5, 0.5123], ["Si", 0.3333, 0.8333, 0.5123], ["Si", 0.1667, 1.0, 0.5123], ["Si", 0.3333, 0.3333, 0.5123], ["Si", 0.5, 0.6667, 0.5123], ["Si", 0.5, 0.1667, 0.5123], ["Si", 0.6667, 0.5, 0.5123], ["Si", 0.8333, 0.8333, 0.5123], ["Si", 0.6667, 1.0, 0.5123], ["Si", 0.8333, 0.3333, 0.5123], ["Si", 0.0, 0.6667, 0.5123], ["Si", 0.0, 0.1667, 0.5123], ["C", 0.1667, 0.6667, 0.4979], ["C", 0.3333, 0.0, 0.4979], ["C", 0.1667, 0.1667, 0.4979], ["C", 0.3333, 0.5, 0.4979], ["C", 0.5, 0.8333, 0.4979], ["C", 0.5, 0.3333, 0.4979], ["C", 0.6667, 0.6667, 0.4979], ["C", 0.8333, 0.0, 0.4979], ["C", 0.6667, 0.1667, 0.4979], ["C", 0.8333, 0.5, 0.4979], ["C", 0.0, 0.8333, 0.4979], ["C", 0.0, 0.3333, 0.4979], ["Si", 0.1667, 0.6667, 0.4546], ["Si", 0.3333, 0.0, 0.4546], ["Si", 0.1667, 0.1667, 0.4546], ["Si", 0.3333, 0.5, 0.4546], ["Si", 0.5, 0.8333, 0.4546], ["Si", 0.5, 0.3333, 0.4546], ["Si", 0.6667, 0.6667, 0.4546], ["Si", 0.8333, 0.0, 0.4546], ["Si", 0.6667, 0.1667, 0.4546], ["Si", 0.8333, 0.5, 0.4546], ["Si", 0.0, 0.8333, 0.4546], ["Si", 0.0, 0.3333, 0.4546], ["C", 1.0, 0.5, 0.4403], ["C", 0.1667, 0.8333, 0.4403], ["C", 0.0, 0.0, 0.4403], ["C", 0.1667, 0.3333, 0.4403], ["C", 0.3333, 0.6667, 0.4403], ["C", 0.3333, 0.1667, 0.4403], ["C", 0.5, 0.5, 0.4403], ["C", 0.6667, 0.8333, 0.4403], ["C", 0.5, 1.0, 0.4403], ["C", 0.6667, 0.3333, 0.4403], ["C", 0.8333, 0.6667, 0.4403], ["C", 0.8333, 0.1667, 0.4403], ["Si", 1.0, 0.5, 0.397], ["Si", 0.1667, 0.8333, 0.397], ["Si", 0.0, 0.0, 0.397], ["Si", 0.1667, 0.3333, 0.397], ["Si", 0.3333, 0.6667, 0.397], ["Si", 0.3333, 0.1667, 0.397], ["Si", 0.5, 0.5, 0.397], ["Si", 0.6667, 0.8333, 0.397], ["Si", 0.5, 1.0, 0.397], ["Si", 0.6667, 0.3333, 0.397], ["Si", 0.8333, 0.6667, 0.397], ["Si", 0.8333, 0.1667, 0.397], ["C", 0.1667, 0.6667, 0.3825], ["C", 0.3333, 0.0, 0.3825], ["C", 0.1667, 0.1667, 0.3825], ["C", 0.3333, 0.5, 0.3825], ["C", 0.5, 0.8333, 0.3825], ["C", 0.5, 0.3333, 0.3825], ["C", 0.6667, 0.6667, 0.3825], ["C", 0.8333, 0.0, 0.3825], ["C", 0.6667, 0.1667, 0.3825], ["C", 0.8333, 0.5, 0.3825], ["C", 0.0, 0.8333, 0.3825], ["C", 0.0, 0.3333, 0.3825], ["H", 0.1667, 0.6667, 0.358], ["H", 0.3333, 0.0, 0.358], ["H", 0.1667, 0.1667, 0.358], ["H", 0.3333, 0.5, 0.358], ["H", 0.5, 0.8333, 0.358], ["H", 0.5, 0.3333, 0.358], ["H", 0.6667, 0.6667, 0.358], ["H", 0.8333, 0.0, 0.358], ["H", 0.6667, 0.1667, 0.358], ["H", 0.8333, 0.5, 0.358], ["H", 0.0, 0.8333, 0.358], ["H", 0.0, 0.3333, 0.358], ["Si", 0.9973, 0.5044, 0.0026], ["Si", 0.1643, 0.8394, 0.9997], ["Si", 0.9963, 0.0042, 0.0001], ["Si", 0.1641, 0.3399, 0.9991], ["Si", 0.3305, 0.6725, 0.9993], ["Si", 0.3271, 0.1721, 0.9984], ["Si", 0.4975, 0.5045, 0.9997], ["Si", 0.6603, 0.8383, 0.9992], ["Si", 0.497, 0.0101, 0.9985], ["Si", 0.6602, 0.336, 0.0013], ["Si", 0.8327, 0.6727, 0.0001], ["Si", 0.8302, 0.1706, 0.0005], ["C", 0.1639, 0.6719, 0.0143], ["C", 0.3297, 0.0066, 0.0137], ["C", 0.1624, 0.1714, 0.0135], ["C", 0.3307, 0.5042, 0.0143], ["C", 0.496, 0.8401, 0.0142], ["C", 0.4938, 0.3354, 0.0142], ["C", 0.6654, 0.6713, 0.0134], ["C", 0.8307, 0.0039, 0.0142], ["C", 0.6654, 0.1714, 0.0144], ["C", 0.8297, 0.5047, 0.0151], ["C", 0.9972, 0.8383, 0.0143], ["C", 0.9977, 0.3367, 0.0146], ["Si", 0.1669, 0.6681, 0.0577], ["Si", 0.3329, 0.0013, 0.0572], ["Si", 0.1663, 0.1676, 0.0573], ["Si", 0.3329, 0.5007, 0.0574], ["Si", 0.4992, 0.8346, 0.0572], ["Si", 0.4983, 0.3332, 0.0575], ["Si", 0.6663, 0.6674, 0.0572], ["Si", 0.8328, 0.0006, 0.0575], ["Si", 0.6663, 0.1668, 0.0576], ["Si", 0.8326, 0.501, 0.0581], ["Si", 0.9994, 0.8342, 0.0577], ["Si", 0.9999, 0.3336, 0.0579], ["C", 0.1667, 0.5, 0.072], ["C", 0.3333, 0.8333, 0.072], ["C", 0.1667, 1.0, 0.072], ["C", 0.3333, 0.3333, 0.072], ["C", 0.5, 0.6667, 0.072], ["C", 0.5, 0.1667, 0.072], ["C", 0.6667, 0.5, 0.072], ["C", 0.8333, 0.8333, 0.072], ["C", 0.6667, 1.0, 0.072], ["C", 0.8333, 0.3333, 0.072], ["C", 0.0, 0.6667, 0.072], ["C", 0.0, 0.1667, 0.072], ["Si", 0.1667, 0.5, 0.1153], ["Si", 0.3333, 0.8333, 0.1153], ["Si", 0.1667, 1.0, 0.1153], ["Si", 0.3333, 0.3333, 0.1153], ["Si", 0.5, 0.6667, 0.1153], ["Si", 0.5, 0.1667, 0.1153], ["Si", 0.6667, 0.5, 0.1153], ["Si", 0.8333, 0.8333, 0.1153], ["Si", 0.6667, 1.0, 0.1153], ["Si", 0.8333, 0.3333, 0.1153], ["Si", 0.0, 0.6667, 0.1153], ["Si", 0.0, 0.1667, 0.1153], ["C", 0.1667, 0.6667, 0.1298], ["C", 0.3333, 0.0, 0.1298], ["C", 0.1667, 0.1667, 0.1298], ["C", 0.3333, 0.5, 0.1298], ["C", 0.5, 0.8333, 0.1298], ["C", 0.5, 0.3333, 0.1298], ["C", 0.6667, 0.6667, 0.1298], ["C", 0.8333, 0.0, 0.1298], ["C", 0.6667, 0.1667, 0.1298], ["C", 0.8333, 0.5, 0.1298], ["C", 0.0, 0.8333, 0.1298], ["C", 0.0, 0.3333, 0.1298], ["Si", 0.1667, 0.6667, 0.173], ["Si", 0.3333, 0.0, 0.173], ["Si", 0.1667, 0.1667, 0.173], ["Si", 0.3333, 0.5, 0.173], ["Si", 0.5, 0.8333, 0.173], ["Si", 0.5, 0.3333, 0.173], ["Si", 0.6667, 0.6667, 0.173], ["Si", 0.8333, 0.0, 0.173], ["Si", 0.6667, 0.1667, 0.173], ["Si", 0.8333, 0.5, 0.173], ["Si", 0.0, 0.8333, 0.173], ["Si", 0.0, 0.3333, 0.173], ["C", 1.0, 0.5, 0.1873], ["C", 0.1667, 0.8333, 0.1873], ["C", 0.0, 0.0, 0.1873], ["C", 0.1667, 0.3333, 0.1873], ["C", 0.3333, 0.6667, 0.1873], ["C", 0.3333, 0.1667, 0.1873], ["C", 0.5, 0.5, 0.1873], ["C", 0.6667, 0.8333, 0.1873], ["C", 0.5, 1.0, 0.1873], ["C", 0.6667, 0.3333, 0.1873], ["C", 0.8333, 0.6667, 0.1873], ["C", 0.8333, 0.1667, 0.1873], ["Si", 1.0, 0.5, 0.2307], ["Si", 0.1667, 0.8333, 0.2307], ["Si", 0.0, 0.0, 0.2307], ["Si", 0.1667, 0.3333, 0.2307], ["Si", 0.3333, 0.6667, 0.2307], ["Si", 0.3333, 0.1667, 0.2307], ["Si", 0.5, 0.5, 0.2307], ["Si", 0.6667, 0.8333, 0.2307], ["Si", 0.5, 1.0, 0.2307], ["Si", 0.6667, 0.3333, 0.2307], ["Si", 0.8333, 0.6667, 0.2307], ["Si", 0.8333, 0.1667, 0.2307], ["C", 0.1667, 0.6667, 0.2451], ["C", 0.3333, 0.0, 0.2451], ["C", 0.1667, 0.1667, 0.2451], ["C", 0.3333, 0.5, 0.2451], ["C", 0.5, 0.8333, 0.2451], ["C", 0.5, 0.3333, 0.2451], ["C", 0.6667, 0.6667, 0.2451], ["C", 0.8333, 0.0, 0.2451], ["C", 0.6667, 0.1667, 0.2451], ["C", 0.8333, 0.5, 0.2451], ["C", 0.0, 0.8333, 0.2451], ["C", 0.0, 0.3333, 0.2451], ["H", 0.1667, 0.6667, 0.2696], ["H", 0.3333, 0.0, 0.2696], ["H", 0.1667, 0.1667, 0.2696], ["H", 0.3333, 0.5, 0.2696], ["H", 0.5, 0.8333, 0.2696], ["H", 0.5, 0.3333, 0.2696], ["H", 0.6667, 0.6667, 0.2696], ["H", 0.8333, 0.0, 0.2696], ["H", 0.6667, 0.1667, 0.2696], ["H", 0.8333, 0.5, 0.2696], ["H", 0.0, 0.8333, 0.2696], ["H", 0.0, 0.3333, 0.2696], ["Hf", 0.7674, 0.0457, 0.8172], ["Hf", 0.1349, 0.3401, 0.8732], ["O", 0.6827, 0.3452, 0.6634], ["O", 0.3111, 0.1778, 0.96], ["N", 0.6588, 0.8522, 0.9608], ["N", 0.7488, 0.4206, 0.7845], ["O", 0.9607, 0.3405, 0.7841], ["O", 0.3346, 0.6635, 0.6661], ["Hf", 0.0198, 0.1953, 0.6965], ["O", 0.2704, 0.9783, 0.7938], ["N", 0.2317, 0.7609, 0.8438], ["Hf", 0.3972, 0.0936, 0.926], ["O", 0.652, 0.9428, 0.9036], ["Hf", 0.6803, 0.6813, 0.694], ["N", 0.5162, 0.2368, 0.8904], ["N", 0.302, 0.3504, 0.9031], ["Hf", 0.0197, 0.8478, 0.9302], ["O", 0.2494, 0.6489, 0.7209], ["O", 0.4991, 0.9005, 0.7276], ["O", 0.7164, 0.8608, 0.7284], ["N", 0.3284, 0.6721, 0.9605], ["O", 0.3604, 0.3171, 0.7178], ["Hf", 0.9724, 0.0082, 0.8678], ["O", 0.2705, 0.3094, 0.8419], ["N", 0.1587, 0.3419, 0.9587], ["O", 0.9034, 0.6524, 0.8374], ["N", 0.494, 0.0313, 0.9598], ["Hf", 0.4556, 0.3715, 0.8711], ["N", 0.1653, 0.8233, 0.6671], ["O", 0.8422, 0.146, 0.725], ["Al", 0.1753, 0.1992, 0.9325], ["O", 0.8493, 0.6663, 0.961], ["O", 0.4683, 0.2074, 0.7644], ["O", 0.4058, 0.7948, 0.7833], ["N", 0.5908, 0.5851, 0.7773], ["O", 0.2538, 0.2217, 0.7879], ["O", 0.64, 0.0739, 0.8451], ["N", 0.3428, 0.8994, 0.9079], ["Hf", 0.4788, 0.8554, 0.9371], ["Hf", 0.1172, 0.5215, 0.7528], ["Hf", 0.6314, 0.7657, 0.8809], ["O", 0.8465, 0.6973, 0.6659], ["N", 0.7809, 0.8784, 0.8453], ["Hf", 0.2677, 0.1472, 0.7439], ["O", 0.4994, 0.9828, 0.6673], ["Al", 0.8171, 0.4915, 0.9497], ["O", 0.493, 0.6231, 0.7204], ["O", 0.3685, 0.1786, 0.6657], ["O", 0.125, 0.4656, 0.8365], ["N", 0.9741, 0.1787, 0.8432], ["Hf", 0.8377, 0.5898, 0.7516], ["Hf", 0.8922, 0.9366, 0.7558], ["O", 0.8402, 0.1601, 0.6664], ["Hf", 0.0685, 0.9012, 0.6964], ["Hf", 0.9883, 0.3451, 0.934], ["O", 0.1342, 0.3682, 0.7255], ["Hf", 0.2127, 0.7152, 0.8889], ["N", 0.9993, 0.1832, 0.9071], ["O", 0.0165, 0.0185, 0.666], ["N", 0.675, 0.8474, 0.6688], ["O", 0.4254, 0.6791, 0.9024], ["Hf", 0.3171, 0.6553, 0.8195], ["O", 0.6338, 0.568, 0.8901], ["O", 0.0163, 0.7053, 0.8977], ["Al", 0.598, 0.2024, 0.8562], ["O", 0.611, 0.4983, 0.8347], ["Hf", 0.7636, 0.254, 0.751], ["O", 0.6626, 0.3499, 0.9642], ["Hf", 0.1037, 0.8022, 0.8155], ["O", 0.8421, 0.1765, 0.9617], ["N", 0.8557, 0.8588, 0.9045], ["O", 0.1675, 0.0423, 0.9121], ["O", 0.1205, 0.9922, 0.84], ["O", 0.4937, 0.5055, 0.9623], ["Hf", 0.5369, 0.7382, 0.7579], ["N", 0.1664, 0.3379, 0.666], ["O", 0.6798, 0.5028, 0.7203], ["O", 0.9769, 0.4929, 0.9645], ["O", 0.4923, 0.6803, 0.8414], ["N", 0.6529, 0.0922, 0.7807], ["Hf", 0.3202, 0.8331, 0.696], ["N", 0.0631, 0.6345, 0.7864], ["Hf", 0.7247, 0.7036, 0.814], ["Hf", 0.1125, 0.2887, 0.8046], ["O", 0.7046, 0.8632, 0.788], ["O", 0.9074, 0.7855, 0.7846], ["O", 0.9223, 0.4747, 0.7337], ["O", 0.6143, 0.1926, 0.7179], ["O", 0.9563, 0.0968, 0.786], ["Hf", 0.3521, 0.5189, 0.9361], ["N", 0.5114, 0.5027, 0.6693], ["O", 0.2554, 0.4995, 0.7842], ["O", 0.1312, 0.4931, 0.9027], ["O", 0.84, 0.437, 0.9135], ["N", 0.0613, 0.063, 0.7261], ["Hf", 0.4489, 0.0, 0.7641], ["O", 0.7771, 0.3729, 0.852], ["N", 0.2647, 0.9619, 0.7245], ["O", 0.1519, 0.8461, 0.9626], ["Al", 0.2771, 0.1209, 0.8189], ["Hf", 0.816, 0.9926, 0.9333], ["Hf", 0.5366, 0.3201, 0.6943], ["O", 0.9015, 0.7712, 0.7242], ["Hf", 0.9165, 0.4623, 0.8139], ["O", 0.9944, 0.0026, 0.9611], ["Hf", 0.5465, 0.3853, 0.7928], ["Hf", 0.3162, 0.4894, 0.6956], ["O", 0.4626, 0.2207, 0.8308], ["Hf", 0.8082, 0.5434, 0.8785], ["Hf", 0.6707, 0.0029, 0.6965]]}, "structure_after_r2scan": {"lattice_angstrom": [[9.228, 5.328, 0.0], [-9.228, 5.328, 0.0], [0.0, 0.0, 43.663]], "sites_fractional": [["Si", 0.0029, 0.4989, 0.62], ["Si", 0.1678, 0.8303, 0.6282], ["Si", 0.0066, 0.0025, 0.6274], ["Si", 0.1718, 0.3314, 0.6278], ["Si", 0.3377, 0.6617, 0.6279], ["Si", 0.3434, 0.1669, 0.6287], ["Si", 0.505, 0.4972, 0.6296], ["Si", 0.6698, 0.8319, 0.6298], ["Si", 0.4996, 0.9936, 0.6287], ["Si", 0.6705, 0.3329, 0.6269], ["Si", 0.8386, 0.6728, 0.6285], ["Si", 0.8341, 0.1618, 0.6286], ["C", 0.1711, 0.6649, 0.6131], ["C", 0.3357, 0.9966, 0.6139], ["C", 0.1736, 0.1663, 0.6135], ["C", 0.3377, 0.4978, 0.6135], ["C", 0.5022, 0.8304, 0.6138], ["C", 0.505, 0.3335, 0.6127], ["C", 0.6696, 0.666, 0.614], ["C", 0.8371, 0.999, 0.6138], ["C", 0.668, 0.1628, 0.6145], ["C", 0.8375, 0.5031, 0.6134], ["C", 0.0042, 0.8347, 0.6132], ["C", 0.0004, 0.3298, 0.6137], ["Si", 0.168, 0.667, 0.5693], ["Si", 0.3338, 0.9997, 0.5705], ["Si", 0.1687, 0.1667, 0.5704], ["Si", 0.3351, 0.4997, 0.5704], ["Si", 0.5006, 0.8325, 0.5705], ["Si", 0.5002, 0.3333, 0.5702], ["Si", 0.6668, 0.6668, 0.5707], ["Si", 0.8333, 0.9991, 0.5705], ["Si", 0.6659, 0.1648, 0.5706], ["Si", 0.8333, 0.501, 0.5694], ["Si", 0.0006, 0.8342, 0.5702], ["Si", 0.9997, 0.332, 0.5694], ["C", 0.1667, 0.5, 0.5557], ["C", 0.3333, 0.8333, 0.5557], ["C", 0.1667, 1.0, 0.5557], ["C", 0.3333, 0.3333, 0.5557], ["C", 0.5, 0.6667, 0.5557], ["C", 0.5, 0.1667, 0.5557], ["C", 0.6667, 0.5, 0.5557], ["C", 0.8333, 0.8333, 0.5557], ["C", 0.6667, 1.0, 0.5557], ["C", 0.8333, 0.3333, 0.5557], ["C", 0.0, 0.6667, 0.5557], ["C", 0.0, 0.1667, 0.5557], ["Si", 0.1667, 0.5, 0.5123], ["Si", 0.3333, 0.8333, 0.5123], ["Si", 0.1667, 1.0, 0.5123], ["Si", 0.3333, 0.3333, 0.5123], ["Si", 0.5, 0.6667, 0.5123], ["Si", 0.5, 0.1667, 0.5123], ["Si", 0.6667, 0.5, 0.5123], ["Si", 0.8333, 0.8333, 0.5123], ["Si", 0.6667, 1.0, 0.5123], ["Si", 0.8333, 0.3333, 0.5123], ["Si", 0.0, 0.6667, 0.5123], ["Si", 0.0, 0.1667, 0.5123], ["C", 0.1667, 0.6667, 0.4979], ["C", 0.3333, 0.0, 0.4979], ["C", 0.1667, 0.1667, 0.4979], ["C", 0.3333, 0.5, 0.4979], ["C", 0.5, 0.8333, 0.4979], ["C", 0.5, 0.3333, 0.4979], ["C", 0.6667, 0.6667, 0.4979], ["C", 0.8333, 0.0, 0.4979], ["C", 0.6667, 0.1667, 0.4979], ["C", 0.8333, 0.5, 0.4979], ["C", 0.0, 0.8333, 0.4979], ["C", 0.0, 0.3333, 0.4979], ["Si", 0.1667, 0.6667, 0.4546], ["Si", 0.3333, 0.0, 0.4546], ["Si", 0.1667, 0.1667, 0.4546], ["Si", 0.3333, 0.5, 0.4546], ["Si", 0.5, 0.8333, 0.4546], ["Si", 0.5, 0.3333, 0.4546], ["Si", 0.6667, 0.6667, 0.4546], ["Si", 0.8333, 0.0, 0.4546], ["Si", 0.6667, 0.1667, 0.4546], ["Si", 0.8333, 0.5, 0.4546], ["Si", 0.0, 0.8333, 0.4546], ["Si", 0.0, 0.3333, 0.4546], ["C", 1.0, 0.5, 0.4403], ["C", 0.1667, 0.8333, 0.4403], ["C", 0.0, 0.0, 0.4403], ["C", 0.1667, 0.3333, 0.4403], ["C", 0.3333, 0.6667, 0.4403], ["C", 0.3333, 0.1667, 0.4403], ["C", 0.5, 0.5, 0.4403], ["C", 0.6667, 0.8333, 0.4403], ["C", 0.5, 1.0, 0.4403], ["C", 0.6667, 0.3333, 0.4403], ["C", 0.8333, 0.6667, 0.4403], ["C", 0.8333, 0.1667, 0.4403], ["Si", 1.0, 0.5, 0.397], ["Si", 0.1667, 0.8333, 0.397], ["Si", 0.0, 0.0, 0.397], ["Si", 0.1667, 0.3333, 0.397], ["Si", 0.3333, 0.6667, 0.397], ["Si", 0.3333, 0.1667, 0.397], ["Si", 0.5, 0.5, 0.397], ["Si", 0.6667, 0.8333, 0.397], ["Si", 0.5, 1.0, 0.397], ["Si", 0.6667, 0.3333, 0.397], ["Si", 0.8333, 0.6667, 0.397], ["Si", 0.8333, 0.1667, 0.397], ["C", 0.1667, 0.6667, 0.3825], ["C", 0.3333, 0.0, 0.3825], ["C", 0.1667, 0.1667, 0.3825], ["C", 0.3333, 0.5, 0.3825], ["C", 0.5, 0.8333, 0.3825], ["C", 0.5, 0.3333, 0.3825], ["C", 0.6667, 0.6667, 0.3825], ["C", 0.8333, 0.0, 0.3825], ["C", 0.6667, 0.1667, 0.3825], ["C", 0.8333, 0.5, 0.3825], ["C", 0.0, 0.8333, 0.3825], ["C", 0.0, 0.3333, 0.3825], ["H", 0.1667, 0.6667, 0.358], ["H", 0.3333, 0.0, 0.358], ["H", 0.1667, 0.1667, 0.358], ["H", 0.3333, 0.5, 0.358], ["H", 0.5, 0.8333, 0.358], ["H", 0.5, 0.3333, 0.358], ["H", 0.6667, 0.6667, 0.358], ["H", 0.8333, 0.0, 0.358], ["H", 0.6667, 0.1667, 0.358], ["H", 0.8333, 0.5, 0.358], ["H", 0.0, 0.8333, 0.358], ["H", 0.0, 0.3333, 0.358], ["Si", 0.9966, 0.4998, 0.0025], ["Si", 0.1637, 0.835, 0.9999], ["Si", 0.9964, 0.0003, 1.0], ["Si", 0.1634, 0.3352, 0.9991], ["Si", 0.3294, 0.6675, 0.9991], ["Si", 0.3263, 0.1674, 0.9987], ["Si", 0.4969, 0.5001, 0.9997], ["Si", 0.6597, 0.8341, 0.9992], ["Si", 0.4956, 0.0057, 0.9984], ["Si", 0.6593, 0.3319, 0.0012], ["Si", 0.8322, 0.6677, 1.0], ["Si", 0.8294, 0.1662, 0.0004], ["C", 0.1632, 0.6677, 0.0142], ["C", 0.3289, 0.0027, 0.0139], ["C", 0.1619, 0.1676, 0.0137], ["C", 0.3303, 0.5003, 0.0142], ["C", 0.495, 0.8362, 0.0141], ["C", 0.4934, 0.3318, 0.0142], ["C", 0.665, 0.6674, 0.0133], ["C", 0.8305, 0.0002, 0.0141], ["C", 0.6645, 0.1676, 0.0142], ["C", 0.8294, 0.5007, 0.0151], ["C", 0.9965, 0.8344, 0.0141], ["C", 0.9971, 0.3329, 0.0146], ["Si", 0.1667, 0.6673, 0.0576], ["Si", 0.3328, 0.0005, 0.0572], ["Si", 0.166, 0.1669, 0.0573], ["Si", 0.3327, 0.4999, 0.0573], ["Si", 0.4989, 0.8339, 0.0571], ["Si", 0.4981, 0.3325, 0.0575], ["Si", 0.6664, 0.6668, 0.0571], ["Si", 0.8328, 1.0, 0.0575], ["Si", 0.6662, 0.1662, 0.0575], ["Si", 0.8325, 0.5003, 0.0581], ["Si", 0.9991, 0.8335, 0.0576], ["Si", 0.9998, 0.3329, 0.0578], ["C", 0.1667, 0.5, 0.072], ["C", 0.3333, 0.8333, 0.072], ["C", 0.1667, 1.0, 0.072], ["C", 0.3333, 0.3333, 0.072], ["C", 0.5, 0.6667, 0.072], ["C", 0.5, 0.1667, 0.072], ["C", 0.6667, 0.5, 0.072], ["C", 0.8333, 0.8333, 0.072], ["C", 0.6667, 1.0, 0.072], ["C", 0.8333, 0.3333, 0.072], ["C", 0.0, 0.6667, 0.072], ["C", 0.0, 0.1667, 0.072], ["Si", 0.1667, 0.5, 0.1153], ["Si", 0.3333, 0.8333, 0.1153], ["Si", 0.1667, 1.0, 0.1153], ["Si", 0.3333, 0.3333, 0.1153], ["Si", 0.5, 0.6667, 0.1153], ["Si", 0.5, 0.1667, 0.1153], ["Si", 0.6667, 0.5, 0.1153], ["Si", 0.8333, 0.8333, 0.1153], ["Si", 0.6667, 1.0, 0.1153], ["Si", 0.8333, 0.3333, 0.1153], ["Si", 0.0, 0.6667, 0.1153], ["Si", 0.0, 0.1667, 0.1153], ["C", 0.1667, 0.6667, 0.1298], ["C", 0.3333, 0.0, 0.1298], ["C", 0.1667, 0.1667, 0.1298], ["C", 0.3333, 0.5, 0.1298], ["C", 0.5, 0.8333, 0.1298], ["C", 0.5, 0.3333, 0.1298], ["C", 0.6667, 0.6667, 0.1298], ["C", 0.8333, 0.0, 0.1298], ["C", 0.6667, 0.1667, 0.1298], ["C", 0.8333, 0.5, 0.1298], ["C", 0.0, 0.8333, 0.1298], ["C", 0.0, 0.3333, 0.1298], ["Si", 0.1667, 0.6667, 0.173], ["Si", 0.3333, 0.0, 0.173], ["Si", 0.1667, 0.1667, 0.173], ["Si", 0.3333, 0.5, 0.173], ["Si", 0.5, 0.8333, 0.173], ["Si", 0.5, 0.3333, 0.173], ["Si", 0.6667, 0.6667, 0.173], ["Si", 0.8333, 0.0, 0.173], ["Si", 0.6667, 0.1667, 0.173], ["Si", 0.8333, 0.5, 0.173], ["Si", 0.0, 0.8333, 0.173], ["Si", 0.0, 0.3333, 0.173], ["C", 1.0, 0.5, 0.1873], ["C", 0.1667, 0.8333, 0.1873], ["C", 0.0, 0.0, 0.1873], ["C", 0.1667, 0.3333, 0.1873], ["C", 0.3333, 0.6667, 0.1873], ["C", 0.3333, 0.1667, 0.1873], ["C", 0.5, 0.5, 0.1873], ["C", 0.6667, 0.8333, 0.1873], ["C", 0.5, 1.0, 0.1873], ["C", 0.6667, 0.3333, 0.1873], ["C", 0.8333, 0.6667, 0.1873], ["C", 0.8333, 0.1667, 0.1873], ["Si", 1.0, 0.5, 0.2307], ["Si", 0.1667, 0.8333, 0.2307], ["Si", 0.0, 0.0, 0.2307], ["Si", 0.1667, 0.3333, 0.2307], ["Si", 0.3333, 0.6667, 0.2307], ["Si", 0.3333, 0.1667, 0.2307], ["Si", 0.5, 0.5, 0.2307], ["Si", 0.6667, 0.8333, 0.2307], ["Si", 0.5, 1.0, 0.2307], ["Si", 0.6667, 0.3333, 0.2307], ["Si", 0.8333, 0.6667, 0.2307], ["Si", 0.8333, 0.1667, 0.2307], ["C", 0.1667, 0.6667, 0.2451], ["C", 0.3333, 0.0, 0.2451], ["C", 0.1667, 0.1667, 0.2451], ["C", 0.3333, 0.5, 0.2451], ["C", 0.5, 0.8333, 0.2451], ["C", 0.5, 0.3333, 0.2451], ["C", 0.6667, 0.6667, 0.2451], ["C", 0.8333, 0.0, 0.2451], ["C", 0.6667, 0.1667, 0.2451], ["C", 0.8333, 0.5, 0.2451], ["C", 0.0, 0.8333, 0.2451], ["C", 0.0, 0.3333, 0.2451], ["H", 0.1667, 0.6667, 0.2696], ["H", 0.3333, 0.0, 0.2696], ["H", 0.1667, 0.1667, 0.2696], ["H", 0.3333, 0.5, 0.2696], ["H", 0.5, 0.8333, 0.2696], ["H", 0.5, 0.3333, 0.2696], ["H", 0.6667, 0.6667, 0.2696], ["H", 0.8333, 0.0, 0.2696], ["H", 0.6667, 0.1667, 0.2696], ["H", 0.8333, 0.5, 0.2696], ["H", 0.0, 0.8333, 0.2696], ["H", 0.0, 0.3333, 0.2696], ["Hf", 0.7608, 0.0238, 0.8176], ["Hf", 0.1319, 0.3202, 0.8736], ["O", 0.6844, 0.3462, 0.6633], ["O", 0.3081, 0.1682, 0.9604], ["N", 0.6559, 0.8449, 0.9608], ["N", 0.7459, 0.4048, 0.7836], ["O", 0.9564, 0.3221, 0.7838], ["O", 0.3312, 0.6546, 0.6657], ["Hf", 0.017, 0.1816, 0.6965], ["O", 0.2691, 0.961, 0.7949], ["N", 0.2264, 0.7348, 0.8434], ["Hf", 0.3927, 0.083, 0.9259], ["O", 0.6504, 0.9296, 0.9039], ["Hf", 0.6764, 0.6679, 0.6945], ["N", 0.5171, 0.2238, 0.8902], ["N", 0.3012, 0.337, 0.9034], ["Hf", 0.0207, 0.8332, 0.9296], ["O", 0.2462, 0.6352, 0.7207], ["O", 0.4943, 0.8869, 0.7273], ["O", 0.7087, 0.8379, 0.7289], ["N", 0.3275, 0.6633, 0.9601], ["O", 0.3583, 0.3004, 0.7173], ["Hf", 0.9689, 0.9892, 0.8675], ["O", 0.2619, 0.2718, 0.8427], ["N", 0.1571, 0.3338, 0.9587], ["O", 0.9041, 0.63, 0.8378], ["N", 0.4901, 0.0222, 0.9595], ["Hf", 0.4527, 0.3543, 0.8715], ["N", 0.1649, 0.8157, 0.6667], ["O", 0.8389, 0.1251, 0.7255], ["Al", 0.1677, 0.1836, 0.9341], ["O", 0.85, 0.6586, 0.9608], ["O", 0.466, 0.1886, 0.7634], ["O", 0.3981, 0.7732, 0.7837], ["N", 0.5715, 0.5612, 0.7793], ["O", 0.2475, 0.2001, 0.7879], ["O", 0.6319, 0.0501, 0.8453], ["N", 0.3383, 0.8888, 0.9076], ["Hf", 0.4772, 0.847, 0.9372], ["Hf", 0.1165, 0.5043, 0.7524], ["Hf", 0.6305, 0.7509, 0.8821], ["O", 0.8464, 0.6924, 0.6659], ["N", 0.7764, 0.8569, 0.8458], ["Hf", 0.2636, 0.1312, 0.7435], ["O", 0.4975, 0.9747, 0.6672], ["Al", 0.8169, 0.4828, 0.9495], ["O", 0.4873, 0.604, 0.7206], ["O", 0.3718, 0.1725, 0.6653], ["O", 0.1262, 0.4418, 0.8361], ["N", 0.9679, 0.157, 0.843], ["Hf", 0.848, 0.5759, 0.7513], ["Hf", 0.8858, 0.9173, 0.7558], ["O", 0.8366, 0.1515, 0.6667], ["Hf", 0.0617, 0.887, 0.6957], ["Hf", 0.9831, 0.3339, 0.9337], ["O", 0.1336, 0.3529, 0.7253], ["Hf", 0.214, 0.7008, 0.889], ["N", 0.9959, 0.1709, 0.9075], ["O", 0.0171, 0.0118, 0.6657], ["N", 0.6724, 0.8369, 0.6691], ["O", 0.419, 0.6686, 0.902], ["Hf", 0.3161, 0.6324, 0.8199], ["O", 0.6345, 0.5537, 0.8901], ["O", 0.014, 0.6881, 0.8978], ["Al", 0.5931, 0.1821, 0.8558], ["O", 0.6119, 0.4774, 0.8349], ["Hf", 0.7603, 0.2364, 0.751], ["O", 0.6618, 0.3441, 0.9642], ["Hf", 0.1028, 0.7829, 0.8156], ["O", 0.8401, 0.1677, 0.9618], ["N", 0.8534, 0.8456, 0.9051], ["O", 0.1646, 0.0307, 0.9123], ["O", 0.1128, 0.9667, 0.8401], ["O", 0.4916, 0.4981, 0.9623], ["Hf", 0.5284, 0.7142, 0.7587], ["N", 0.1607, 0.3283, 0.666], ["O", 0.6805, 0.4913, 0.7205], ["O", 0.976, 0.4843, 0.9644], ["O", 0.4909, 0.6575, 0.8417], ["N", 0.648, 0.0736, 0.7806], ["Hf", 0.3174, 0.822, 0.6959], ["N", 0.0522, 0.6161, 0.7847], ["Hf", 0.7151, 0.683, 0.8142], ["Hf", 0.1048, 0.2661, 0.8042], ["O", 0.6966, 0.8421, 0.7882], ["O", 0.8976, 0.7636, 0.7847], ["O", 0.9218, 0.4539, 0.7326], ["O", 0.6188, 0.1808, 0.7164], ["O", 0.9484, 0.0767, 0.7859], ["Hf", 0.3481, 0.5067, 0.9362], ["N", 0.5079, 0.4954, 0.6691], ["O", 0.2506, 0.4798, 0.7841], ["O", 0.1296, 0.4768, 0.9023], ["O", 0.8386, 0.4214, 0.9137], ["N", 0.056, 0.0458, 0.726], ["Hf", 0.4416, 0.9788, 0.7652], ["O", 0.7747, 0.3499, 0.8517], ["N", 0.2584, 0.9457, 0.7242], ["O", 0.1524, 0.8384, 0.9627], ["Al", 0.2708, 0.1052, 0.8203], ["Hf", 0.8153, 0.9819, 0.9333], ["Hf", 0.5378, 0.3073, 0.695], ["O", 0.901, 0.7565, 0.7245], ["Hf", 0.9106, 0.4441, 0.8134], ["O", 0.9978, 0.9997, 0.9609], ["Hf", 0.5413, 0.3633, 0.7928], ["Hf", 0.3128, 0.48, 0.6948], ["O", 0.4602, 0.2003, 0.8303], ["Hf", 0.8029, 0.5212, 0.8778], ["Hf", 0.6659, 0.9899, 0.6967]]}, "definitions": "The barrier for holes is the channel's valence edge less the insulator's, and that for electrons is the insulator's conduction edge less the channel's. By our own rule, the glass's valence edge passes over one filled level for every 20 anions, which in oxides usually puts it 0.2 to 0.7 eV under the highest, and with nitrogen can put it further. Its conduction edge passes over up to as many empty levels that are spread over fewer than ten atoms.", "run_times": ["r²SCAN and HSE06 on the channel's crystal (8 atoms): 8 s on 16 vCPUs (Intel Xeon).", "melt, quench and vibrations of the glass with PET-MAD, 6 runs (105 atoms): 884 to 3,028 s each on 4 vCPUs (AMD EPYC, Intel Xeon).", "r²SCAN relaxation of the glass in the DFT code, 6 runs (105 atoms): 165 to 512 s each on 16 vCPUs (AMD EPYC, Intel Xeon).", "levels of the glass in the DFT code, once with HSE06 and twice with dielectric-dependent PBE0, 6 runs (105 atoms): 536 to 952 s each on 16 vCPUs (AMD EPYC, Intel Xeon).", "melt and quench of the insulator on the channel with PET-MAD, 10 runs (278 atoms): 1,070 to 1,965 s each on 16 vCPUs (AMD EPYC, Intel Xeon).", "r²SCAN relaxation of the stack in the DFT code, 10 runs (374 atoms): 221 to 804 s each on 16 vCPUs (AMD EPYC, Intel Xeon)."]}